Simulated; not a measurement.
{"formula": "Y2Pt4CuP3", "space_group": "P-4m2", "property": "Bader charges", "method": {"name": "r²SCAN, with Bader's analysis of the density", "program": "our DFT code", "known_error": "In our tests on over 100 crystals, our DFT code's and VASP's mean charges of an element differed by 0.01 e in the median, and by about 0.3 e at most, in perchlorates, where our DFT code's match a calculation with all the electrons."}, "notes": ["Sites are numbered by element in the order of the structure's list, and are given only where an element's atoms differ by 0.05 e or more.", "A Bader charge is not an oxidation state: in a salt it's usually smaller, and in an alloy it also counts how the atoms share the space.", "Our own script averages the atoms' charges, and gives any maximum of the density on a bond between two like atoms of a non-metal or metalloid to those atoms.", "Electrons between the atoms, as in an electride, count as an atom's unless the density has a maximum there.", "The values leave out spin–orbit coupling."], "values": {"mean_charges_e": {"Y": 1.84, "Pt": -0.79, "Cu": 0.13, "P": -0.22}, "charges_of_unlike_sites_e": {"Pt1": -0.62, "Pt2": -0.61, "Pt3": -0.97, "P1": -0.27, "P2": -0.19}, "mean_basin_volumes_Å3": {"Y": 14.8, "Pt": 20.3, "Cu": 12.2, "P": 15.3}}, "structure": {"cell": {"a": 4.181, "c": 9.663}, "sites": [["Y", "2g", 0, 0.5, 0.2493], ["Pt", "1a", 0, 0, 0], ["Pt", "1b", 0.5, 0.5, 0], ["Pt", "2g", 0, 0.5, 0.6283], ["Cu", "1c", 0.5, 0.5, 0.5], ["P", "1d", 0, 0, 0.5], ["P", "2g", 0, 0.5, 0.8649]], "relaxed_in": "r²SCAN", "starting_structure": "a calculated one from the Alexandria database"}, "ground_state": {"method": "r²SCAN", "program": "our DFT code", "energy_above_hull_meV_per_atom": 142, "magnetic_order": "none"}, "run_times": {"this_property": ["Our DFT code, r²SCAN single point with Bader charges (10 atoms, 576 k-points): 63 s on 4 vCPUs (Intel Xeon)."]}}